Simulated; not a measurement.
{"formula": "Sr2Zn2SnSi", "space_group": "P-6m2", "property": "optical response and colour of a metal", "method": {"name": "r²SCAN", "program": "dft", "known_error": "In our tests on 21 metals, its reflectance near 633 nm missed the measured one by 4 percentage points in the median, but by 19 to 28 in copper, TiN and AuAl₂, and in an earlier test by 38 in VN."}, "notes": ["The spectrum is that of independent particles, without local fields or spin–orbit coupling. The free electrons' damping isn't calculated, but taken as 0.1 eV. The transitions between bands are smeared by 0.1 eV, and their lifetimes, which would smooth peaks and dips, are left out.", "A reflectance is a flat surface's at normal incidence, and the colour is that of its mirror reflection in daylight. They and ε are means over polarisations. The film is free-standing and has that mean ε, and the sunlight is AM1.5G. The sphere is far smaller than the wavelength, and a value for a range is a mean over photon energy. The dip is the lowest clear local minimum from 390 to 750 nm, and its place is only rough.", "The lowest plasmon is taken as the first energy at which ε₁ rises through zero with an ε₂ under 2, or under 5 if that zero is sharp. The strongest peak of energy loss can lie far higher. Over 8 eV ε₁ often grazes zero, so the plasmon can be many eV wide, and another zero could have counted. Its energy hasn't been tested against measurement."], "values": {"unscreened_plasma_energy_of_free_electrons_eV": 1.8, "least_unscreened_plasma_energy_over_polarisations_eV": 0.81, "polarisation_of_plasmon_and_onset": "across c", "lowest_plasmon_eV": 11.63, "interband_onset_eV": null, "reflectance_percent": {"450 nm": 38, "550 nm": 53, "633 nm": 49, "650 nm": 49}, "permittivity_at_633_nm": {"ε1": 8.0, "ε2": 19}, "dip_in_reflectance": {"wavelength_nm": 430, "reflectance_percent": 36}, "interband_ε2": {"0.5 eV": 8.7, "0.75 eV": 2.8, "1 eV": 0.42, "1.25 eV": 23, "1.5 eV": 21, "2 eV": 20, "3 eV": 11, "5 eV": 6.7}, "colour_CIELAB": {"L*": 76, "a*": -4, "b*": 12, "C*": 13}, "sunlight_absorbed_by_an_opaque_piece_percent": 53, "daylight_through_a_10_nm_film_percent": 24, "width_of_hyperbolic_range_eV": 0.0, "absorption_of_a_small_sphere_in_water_um2_per_um3": {"400 to 700 nm": 16, "700 to 1350 nm": 3.0}, "mean_interband_ε2_from_800_to_2500_nm": 10}, "structure": {"cell": {"a": 4.448, "c": 9.147}, "sites": [["Sr", "2g", 0, 0, 0.2403], ["Zn", "1c", "1/3", "2/3", 0], ["Zn", "1f", "2/3", "1/3", 0.5], ["Sn", "1d", "1/3", "2/3", 0.5], ["Si", "1e", "2/3", "1/3", 0]], "relaxed_in": "r²SCAN", "starting_structure": "a calculated one from the Open Quantum Materials Database"}, "ground_state": {"method": "r²SCAN", "program": "dft", "energy_above_hull_meV_per_atom": 30, "magnetic_order": "none"}, "notes_on_the_results": {"notes": ["The free electrons' plasma energy is 1.80 eV (2.1 across c and 0.8 along c). The plasmon is given for light polarised across c, where the crystal conducts best. That polarisation's ε₁ first rises through zero at 0.49 eV, but with an ε₂ of 17 that is too damped to count as a plasmon. The lowest zero that is sharp, or has little loss, is the plasmon at 11.63 eV.", "Up to 8 eV, the mean ε₂ of the transitions between bands has local peaks of 24 at 1.6 eV and 13 at 3.3 eV. For light polarised across c, the ε₂ of the transitions between bands is already over 1 at 0.3 eV, the lowest energy that is looked at, so no onset is given. A clear window, in which it stays under 1 just above the plasmon, is looked for only where the plasmon lies under 5 eV.", "At 633 nm, depending on the polarisation, it reflects 50% across c and 47% along c, a contrast of 3 points.", "Between 0.5 and 5 eV, a small sphere of it in water absorbs with its most prominent peak at 2.76 eV, where its cross-section for each volume is 23 μm² per μm³ and ε is −0.07 + 11i for the polarisation that absorbs most. By 5 eV that cross-section has risen further, to 75. The sphere's plasmon needs ε₁ near −3.5 and a small ε₂.", "From 3.33 eV to 5.36 eV, ε₁ is negative for one polarisation and positive for another, and that is the widest of several such stretches. But to count as hyperbolic it has to be larger in size than ε₂ in both, and no such range is 0.05 eV wide. Within that stretch it comes nearest at 4.08 eV, where ε is −5.8 + 9.1i across c and 4.6 + 7.2i along c."]}, "run_times": {"this_property": ["r²SCAN single point with independent-particle optics (6 atoms, 500 k-points, 86 bands, k·p interpolation between the k-points): 52 s on 4 vCPUs (AMD EPYC)."]}}